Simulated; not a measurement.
{"formula": "TiIn2", "space_group": "P4/mmm", "property": "electric field gradients and quadrupole couplings", "method": {"name": "r²SCAN", "program": "dft", "known_error": "In our tests on 74 crystals, none a known magnet or with a U, 83 quadrupole couplings lay typically 10% from the measured ones, but small ones can be far off, and in four salts with nearly degenerate d orbitals Fe's Mössbauer splittings were mostly 1.6 to 3 times too large."}, "notes": ["The gradients are for atoms at rest. Vzz is the tensor's principal value of largest size. A coupling is the size of eQVzz/h, for the isotope's tabulated quadrupole moment Q (Stone, IAEA, INDC(NDS)-0833, 2021).", "Spin–orbit coupling is left out, which can move the gradients at and beside In. In our tests it moved some heavy elements' by next to nothing, and Bi's in Bi₂Se₃ by over half.", "The gradients are those of the magnetic state, whose order, uneven filling of the orbitals or slight distortion can give a site a gradient or an asymmetry that the structure's symmetry forbids. Where it makes a site's atoms differ, the largest is given. An NQR line leaves out the hyperfine field of that order, which would split it.", "The remaining notes are on the crystal's structure and ground state.", "r²SCAN can give a metal moments that are too large, or that the real one lacks, and can choose the wrong order."], "caution": "Some of these results are doubtful; see the notes after them.", "values": {"sites": {"Ti": {"Vzz_1e21_V_per_m2": -0.09, "asymmetry": 0.0, "isotope": "49Ti", "quadrupole_coupling_size_MHz": 0.528, "highest_NQR_line_MHz": 0.113}, "In": {"Vzz_1e21_V_per_m2": -9.91, "asymmetry": 0.0, "Vzz_axis": "along c (towards a neighbouring In)", "isotope": "115In", "quadrupole_coupling_size_MHz": 185, "highest_NQR_line_MHz": 30.8}}}, "structure": {"cell": {"a": 3.037, "c": 7.106}, "sites": [["Ti", "1a", 0, 0, 0], ["In", "2h", 0.5, 0.5, 0.2982]], "relaxed_in": "r²SCAN", "starting_structure": "a calculated one from the Alexandria database"}, "ground_state": {"method": "r²SCAN", "program": "dft", "energy_above_hull_meV_per_atom": 62, "magnetic_order": "ferromagnetic"}, "notes_on_the_results": {"notes": ["By Löwdin's projections, In's p orbital along the axis of Vzz holds 0.85 electrons, and the two across it 0.68 each on average. These counts move charge from anions to cations, so they compare only between sites with like neighbours, and to about 0.03 electron. In our tests an imbalance of under 0.2 electron followed the gradient poorly.", "At Ti, a coarser mesh of k-points may change the gradient by up to a quarter, or by 0.04 × 10²¹ V/m² where it is small."]}, "run_times": {"this_property": ["r²SCAN single point with electric field gradients, 2 runs (3 atoms, spin-polarised): 21 s (5,776 k-points) and 33 s (14,872 k-points) on 16 vCPUs (AMD EPYC).", "r²SCAN single point (3 atoms, 3,456 k-points, spin-polarised): 77 s on 4 vCPUs (Intel Xeon).", "Together these used 20 vCPU-minutes."]}}